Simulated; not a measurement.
{"formula": "La2CoPd", "space_group": "Amm2", "property": "magnetic ordering temperature, exchange couplings and magnons", "method": {"name": "r²SCAN linear response, with a classical Monte Carlo", "program": "The DFT code and UppASD 6.0.2"}, "notes": ["These values belong to the calculated collinear order, which may well not be the real one, and another order would have others.", "The spins are turned slightly, with all the electrons free to relax, and the energy is mapped on E = −Σ J e·e over pairs of unit vectors, so a positive J favours parallel spins.", "The Curie–Weiss temperature is much rougher than an ordering temperature, and can have the wrong sign where couplings compete.", "A coupling's neighbours are the number of such pairs that an atom of its first site has, on average.", "An element's sites are numbered as they come in the structure.", "The remaining notes are on the crystal's structure and ground state.", "r²SCAN puts the magnetic metals Cr, Fe and Co too low in energy beside many of their compounds, so one that has been made can seem unstable, most of all where that element is among its competing phases.", "r²SCAN can give a metal moments that are too large, or that the real one lacks, and can choose the wrong order."], "caution": "Some of these results are doubtful; see the notes after them.", "values": {"neel_temperature_K": 325, "mean_field_temperature_K": 413, "curie_weiss_temperature_K": 122, "model_keeps_the_order": true, "magnon_bandwidth_meV": 237, "fastest_magnon_speed_km_per_s": 83, "slowest_magnon_speed_km_per_s": 25, "mean_spins_by_hirshfeld_partitioning_μB": {"Co": 1.27}, "chief_couplings": [{"pair": "Co–Co", "distance_Å": 3.91, "neighbours": 2, "spins": "parallel", "J_meV": 25.2}, {"pair": "Co–Co", "distance_Å": 4.64, "neighbours": 2, "spins": "opposed", "J_meV": 4.8}, {"pair": "Co–Co", "distance_Å": 5.7, "neighbours": 4, "spins": "opposed", "J_meV": -1.3}, {"pair": "Co–Co", "distance_Å": 6.07, "neighbours": 4, "spins": "opposed", "J_meV": -6.0}, {"pair": "Co–Co", "distance_Å": 7.36, "neighbours": 8, "spins": "parallel", "J_meV": 0.46}, {"pair": "Co–Co", "distance_Å": 7.83, "neighbours": 2, "spins": "parallel", "J_meV": 4.7}]}, "structure": {"cell": {"a": 4.642, "b": 3.914, "c": 10.718}, "sites": [["La", "2a", 0, 0, 0], ["La", "2b", 0.5, 0, 0.2796], ["Pd", "2a", 0, 0, 0.7138], ["Co", "2b", 0.5, 0, 0.5505]], "relaxed_in": "r²SCAN", "starting_structure": "a guess, made by putting other elements into a structure that a learned potential had relaxed, and scaling its cell"}, "ground_state": {"method": "r²SCAN", "program": "dft", "energy_above_hull_meV_per_atom": 112, "magnetic_order": "antiferromagnetic"}, "notes_on_the_results": {"notes": ["In this calculation it is a metal. The moment on La2 (0.16 μB) counts as induced, and not as a spin. Induced moments are by Hirshfeld's partitioning. The spins of Co are given the atoms' own moments, by Hirshfeld's partitioning, since the DFT code's figure for the moment that turns with each is much smaller, or of the other sign. The magnons depend on that choice, and are rough.", "All of one atom's couplings add up to: Co +107 meV. In such a sum each counts as positive where it favours this order. The model fades them out between 12 and 24 Å, and each sum is of the faded ones, though the chief couplings are given whole. In the model, parallel spins lie 37 meV per spin above this order, with the structure held.", "In the model this order is stable against every small turn, so no spiral, canting or other order lies lower.", "The magnons are from linear spin-wave theory without anisotropy. The higher magnons would be broadened by the electrons' spin flips.", "The response is on a k-mesh of 648 points, with a smearing of 0.1 eV.", "A metal's distant couplings converge slowly. In our test on 142 metals of up to 16 atoms, by the force theorem, a k-mesh 1.5 times as fine, with the couplings faded out by 36 Å, changed the mean-field temperature by a median 1%. It changed those stiffnesses and magnon speeds that we would give as values by a median 3%, and one in ten by over 14%, and it reversed the order's stability against small turns in 9 of the metals."]}, "run_times": {"this_property": ["r²SCAN single point (8 atoms, 81 k-points, spin-polarised, light settings): 25 s on 4 vCPUs (Intel Xeon).", "r²SCAN single point with exchange couplings (8 atoms, 648 k-points, spin-polarised): 13 min on 16 vCPUs (Intel Xeon).", "UppASD, classical Heisenberg Monte Carlo temperature scan with the model's ground state and spin waves (2 spins and 598 couplings per cell, supercells of some thousands of spins): 4.4 min on 2 vCPUs (AMD EPYC).", "Together these used 3.7 vCPU-hours."]}}